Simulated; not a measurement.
{"material": "amorphous B₄₄H₃₀N₂₆ at 2.040 g/cm³", "family": "covalent amorphous films", "design": {"base": "B", "second": "N", "second_percent": 26, "third": "H", "third_percent": 30, "fourth": null, "fourth_percent": 0, "packing": 77}, "nominal_atomic_percent": {"B": 44.0, "H": 30.0, "N": 26.0}, "method": "Learned potentials (NEPs) cooled 6 melts of about 126 atoms (starting temperature 3100 to 4000 K) at 6.8 to 35 K/ps, at the design's density. Of several coolings of each, the amorphous one of lowest energy was annealed by the learned potential PET-MAD. The amorphous ones were 6 from NEP89. r²SCAN+rVV10 then relaxed each glass's atoms at 0 K. Springs hindered gas molecules from forming while it was hot, and where there is Si they also hinder any O from bonding to C or H. The density is an input. So fast a quench leaves far more dangling bonds than a real film has, and the composition may really crystallise or unmix. VASP then calculated the cells in r²SCAN+rVV10 at one k-point, without spin. A cell counts as relaxed if no force is over 0.15 eV/Å. A learned potential proposes how the ions follow a strain or a field, and directions in which it slides are pinned. That can leave one cell's modulus a fifth too high. The moduli are Voigt's averages, an upper bound. Neighbours are counted within 0.4 Å of the sum of their covalent radii but not across four-membered rings, and their means are over the atoms other than hydrogen. The mean bond length averages each kind of bond's median, and leaves out bonds to hydrogen. The formation energy is from the elements' crystals and molecules, whose runs had their own cutoff and k-meshes, with no correction. The electrons' responses are plain r²SCAN's. The spectrum is of independent electrons on a finer mesh, with the empty bands raised by HSE06's shift. The index is at 633 nm, from ε∞ in a finite field, with that spectrum's dispersion. A defect's absorption can pull a cell's index below √ε∞.", "check_against_measurements": {"summary": "Against measurements on deposited films, at their measured densities, this method's mean error, and its root-mean-square error in a change, were: Young's modulus 15% high and 31% (9 cases, and 4 with no value); index 31% high and 76% (10 cases, and 7 with no value); dielectric constant κ 4% low and 23% (13 cases, and 1 with no value). Over amorphous materials of all sorts, they were 1% high and 2% for 50 bond lengths, and 1% high and 13% for 53 coordination numbers. The index did no better than predicting no change. No formation energy or thermal conductivity was compared.", "properties": {"Young's modulus": {"bar": "missed, with an error in a change of 31%, against a bar of 22% and 143% for predicting no change", "least_change_taken_as_resolved": "37%"}, "dielectric constant κ": {"bar": "missed, with an error in a change of 23%, against a bar of 15% and 40% for predicting no change", "least_change_taken_as_resolved": "27%"}, "mean bond length": {"bar": "missed, with an error in a change of 2.7% among films, against a bar of 2% and 22% for predicting no change", "least_change_taken_as_resolved": "4%"}, "mean coordination number": {"bar": "missed, with an error in a change of 13% (15% among films), against a bar of 10% and 69% for predicting no change", "least_change_taken_as_resolved": "17%"}}, "failed": {"refractive index": "an error in a change of 76%, against a bar of 3.5% and 18% for predicting no change"}}, "density_g_per_cm3": {"mean": 2.04, "standard_error": 0.0, "cells": 6}, "youngs_modulus_gpa": {"mean": 161.906, "standard_error": 1.383, "cells": 5}, "refractive_index": {"mean": 2.156, "standard_error": 0.033, "cells": 3}, "static_dielectric_constant": {"mean": 6.409, "standard_error": 0.506, "cells": 2}, "mean_coordination": {"mean": 3.958, "standard_error": 0.036, "cells": 6}, "mean_bond_length_angstrom": {"mean": 1.582, "standard_error": 0.005, "cells": 6}, "formation_energy_ev_per_atom": {"mean": -0.48, "standard_error": 0.006, "cells": 6}, "pressure_gpa": {"mean": 6.125, "standard_error": 0.57, "cells": 6}, "reuss_lower_bound_on_youngs_modulus_gpa": 149.951, "neighbours": {"B": {"B": {"number": 2.09, "median_distance_angstrom": 1.76}, "H": {"number": 0.515, "median_distance_angstrom": 1.195}, "N": {"number": 1.72, "median_distance_angstrom": 1.474}}, "H": {"B": {"number": 0.757, "median_distance_angstrom": 1.195}, "N": {"number": 0.367, "median_distance_angstrom": 1.022}}, "N": {"B": {"number": 2.913, "median_distance_angstrom": 1.474}, "H": {"number": 0.423, "median_distance_angstrom": 1.022}}}, "notes_on_the_results": {"remarks": ["Cell 1 gave no response to a field. Its ε∞ was very uneven or far too large, as a level in the gap can make it, and is left out.", "Cell 4 gave no ions' response. The learned potential, which proposes the ions' moves, kept sliding into other minima.", "Cell 4 gave no elastic constants. The learned potential, which proposes the ions' moves, kept sliding into other minima.", "HSE06's highest filled and lowest empty levels at Γ, which may be a defect's, lie 1.22, 1.35, 2.25, 2.80 eV apart in the cells. It puts the six levels on each side of the gap 0.74 eV further apart, on average, than r²SCAN does.", "The cells' own indices are 2.220, 2.132, 2.115.", "These cells' mean spectrum absorbs at the index's wavelength (α is about 6,000 cm⁻¹), so that figure is the real part."]}, "run_times": ["melt and quenches on learned NEPs in LAMMPS, and an anneal on PET-MAD-S 1.6, 6 runs (124 to 128 atoms): 4,509 to 8,427 s each on 4 vCPUs (AMD EPYC, Intel Xeon).", "r²SCAN+rVV10 relaxation in VASP, 6 runs (124 to 128 atoms): 323 to 902 s each on 16 vCPUs (AMD EPYC, Intel Xeon).", "r²SCAN response to a field in VASP, 4 runs (124 to 128 atoms): 588 to 1,208 s each on 16 vCPUs (AMD EPYC).", "r²SCAN+rVV10 force constants in VASP, 3 runs (126 to 128 atoms): 533 to 1,101 s each on 16 vCPUs (AMD EPYC).", "r²SCAN+rVV10 elastic constants in VASP, 5 runs (124 to 128 atoms): 646 to 1,423 s each on 16 vCPUs (AMD EPYC).", "HSE06 levels in VASP, 4 runs (124 to 128 atoms): 36 to 88 s each on 16 vCPUs (AMD EPYC, Intel Xeon).", "r²SCAN optical spectrum in VASP, 4 runs (124 to 128 atoms): 302 to 369 s each on 16 vCPUs (AMD EPYC, Intel Xeon).", "r²SCAN+rVV10 force constants in VASP, with no result: 423 s on 16 vCPUs (Intel Xeon).", "r²SCAN+rVV10 elastic constants in VASP, with no result: 490 s on 16 vCPUs (AMD EPYC)."]}